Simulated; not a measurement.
{"property": "hyperfine couplings of a paramagnetic defect, as ESR and ENDOR would see them", "host": "wurtzite AlN", "formula": "AlN", "defect": "Be on a site of Al next to Ga on a site of Al", "symbol": "Be_Al–Ga_Al", "charge": 0, "spin_S": "1/2", "method": "Every coupling is calculated by DFT, and not measured, in the plane-wave PAW program VASP 6.6.1 (a patched build), with the tensors as in Szász, Hornos, Marsman and Gali (Phys. Rev. B 88, 075202). Each is under its method's name: the screened hybrid HSE06; DD-PBE0, an unscreened hybrid with a share of 1/ε∞ = 0.236 of exact exchange (with ε∞ from r²SCAN in our DFT code); the meta-GGA r²SCAN; or the GGA PBEsol. With less exact exchange a trapped carrier tends to spread further. The cell has 160 sites, on r²SCAN's lattice from our DFT code, with the Γ point alone, a cutoff of 405 eV and the PAW files Al_GW, Be_sv, Ga_d_GW and N. The starting structure and the spin came from an earlier search over sites, shapes and spins, in r²SCAN and HSE06 in our DFT code. HSE06 relaxed it at that spin, aiming at forces under 0.05 eV/Å. Each method was then made self-consistent at that one structure and spin, from HSE06's orbitals. To show the one k-point's error, which is probably smaller in the hybrids, PBEsol was also run on a 2×2×2 Monkhorst–Pack mesh. The contact term includes VASP's perturbative term for the core's polarisation at N, which VASP finds with a GGA's potential in every method. It leaves out the frozen core's polarisation at Al and Ga. The calculation is scalar-relativistic, with no spin–orbit coupling, and so has no g shift and no orbital term. It has no vibrations either. Nuclear spins, moments and abundances are from EasySpin's table, after Stone (IAEA INDC(NDS)-0658 and 0650).", "lab_check": "For nuclei other than transition-metal guests' own, the method passed its check against 73 measured couplings of 45 centres: HSE06's median error in a coupling's size was 7%, with 65 within 30%. DD-PBE0's was 7%, r²SCAN's 10% and PBEsol's 19%. HSE06's median error in 16 measured quadrupole couplings' sizes was 8%, and 58 of 71 centres had the point group of their source's model. Signs weren't checked, and many of the measured values were read from abstracts or from others' tables. Another 8 measured centres have no finished calculation.", "known_error": "In tests in HSE06 on a few centres, the largest coupling of the atom with the most spin changed by up to 7% in a cell twice as large (5 centres, in SiC, AlN, Si₃N₄ and HfO₂), by up to 3% with a higher cutoff and finer grids (9 centres), and by under 1% when relaxed further (10). In the first two of those tests, weaker couplings changed by up to 11% and 6%. All of those were at the Γ point. For five more centres in smaller cells of InGaZnO₄, In₂O₃ and ZnO, three of them at a mean-value point, the higher cutoff and finer grids changed none by over 4%. In narrower gaps the spin reaches further, and the errors are larger: for Se⁺ in Si, in PBEsol, 512 sites on a mesh changed the nearest Si's coupling by about 20%, and a weaker one by over a factor of two. Each PAW file was tested on a few small radicals or free ions, against all-electron X2C in PySCF in the same functional, with the coupling's operator by our own code. Each isotope below has VASP's error in a for the worst test with s-like spin, and for the worst with pure p or d spin, whose a comes from polarisation alone, where there was such a test. Those errors are percentages of the all-electron HSE06 value, and a positive one lies on the side away from zero. With p or d spin, much of r²SCAN's and PBEsol's difference from HSE06 in a is this error in the core's treatment, so b and the atoms' spins compare the functionals more fairly. The field gradients weren't tested in that way. Quadrupole couplings of B, Zn, Ga, Ge and In may be somewhat off. Searching 61 defects again, with three times the random moves, found a lower state at 7 of their 183 stable charges (4%).", "definitions": "Couplings are for H = S·A·I, with the state's whole spin S, and include the sign of the isotope's magnetic moment. The isotropic part a is the contact term. The axial part b is half of the dipolar principal value of largest size, so an axial tensor has a + 2b along its axis and a − b across it. At g = 2, 28.0 MHz splits a line by 1 mT. Vzz is the electric field gradient's principal value of largest size, and η is |Vxx − Vyy|/|Vzz|. In the methods other than HSE06, b and Vzz are from the principal values whose axes lie nearest to HSE06's. An atom's spin is the net spin, in electrons, of all the space that is nearer to it than to any other atom, so a vacancy's is shared among its neighbours. The parts by angular momentum are those within its PAW sphere, which misses much of a diffuse orbital and can take in some of a neighbour's. Places are in Å from the defect's middle. They and the axes are in the Cartesian frame of the primitive cell below. A small v is a vacancy.", "notes": ["The quadrupole coupling of Al may be somewhat too small, through its PAW file.", "The quadrupole coupling of Be may be somewhat too large, through its PAW file.", "In r²SCAN the a of Be is a little rough. "], "structure_in_HSE06": {"in_words": "One Ga lies on a 4-fold site of Al, with 4 N at 1.93 to 1.96 Å. One Be lies 0.42 Å from a 4-fold site of Al, with 3 N at 1.71 to 1.72 Å. Those two atoms are 3.10 Å apart.", "atoms_as_element_x_y_z_spin": ["Ga -0.77 -1.33 0.21 0.00", "Be 0.77 1.33 -0.21 0.01", "N -0.72 0.51 -0.38 0.03", "N 0.76 3.04 -0.37 0.02", "N 2.24 0.46 -0.37 0.02", "N 0.80 -2.29 -0.40 0.00", "N -2.37 -2.28 -0.39 0.00", "N -0.80 -1.38 2.17 0.00", "N 0.76 1.32 2.37 0.77"]}, "spin_on_all_atoms_by_element": {"HSE06": {"Al": 0.01, "Be": 0.01, "Ga": 0.0, "N": 0.99}, "DD-PBE0": {"Al": 0.01, "Be": 0.01, "Ga": 0.0, "N": 0.99}, "r²SCAN": {"Al": 0.0, "Be": 0.0, "Ga": 0.0, "N": 0.99}, "PBEsol": {"Al": 0.02, "Be": 0.01, "Ga": 0.0, "N": 0.97}, "PBEsol on the mesh": {"Al": 0.02, "Be": 0.01, "Ga": 0.0, "N": 0.97}}, "isotopes": {"⁶⁹Ga": {"I": "3/2", "γ/2π_MHz/T": 10.248, "Q_barn": 0.171, "natural_abundance_percent": 60.108, "tests_on_radicals": {"with s-like spin": {"all_electron_a_in_HSE06_MHz": 1783, "VASP's_error_percent": {"HSE06": -1, "r²SCAN": -3, "PBEsol": 0}}, "with pure p spin": {"all_electron_a_in_HSE06_MHz": -310, "VASP's_error_percent": {"HSE06": 22, "r²SCAN": 31, "PBEsol": 5}}, "VASP's_error_in_b_in_HSE06_percent": -2}}, "⁹Be": {"I": "3/2", "γ/2π_MHz/T": -5.983, "Q_barn": 0.0529, "natural_abundance_percent": 100.0, "tests_on_radicals": {"with s-like spin": {"all_electron_a_in_HSE06_MHz": -180, "VASP's_error_percent": {"HSE06": 0, "r²SCAN": -8, "PBEsol": 1}}, "VASP's_error_in_b_in_HSE06_percent": -4}}, "¹⁴N": {"I": "1", "γ/2π_MHz/T": 3.078, "Q_barn": 0.02044, "natural_abundance_percent": 99.632, "tests_on_radicals": {"with s-like spin": {"all_electron_a_in_HSE06_MHz": 127, "VASP's_error_percent": {"HSE06": 2, "r²SCAN": 13, "PBEsol": 5}}, "with pure p spin": {"all_electron_a_in_HSE06_MHz": 26.2, "VASP's_error_percent": {"HSE06": 6, "r²SCAN": 67, "PBEsol": 22}}, "VASP's_error_in_b_in_HSE06_percent": 3}}, "²⁷Al": {"I": "5/2", "γ/2π_MHz/T": 11.103, "Q_barn": 0.1466, "natural_abundance_percent": 100.0, "tests_on_radicals": {"with s-like spin": {"all_electron_a_in_HSE06_MHz": 640, "VASP's_error_percent": {"HSE06": -1, "r²SCAN": -5, "PBEsol": 0}}, "with pure p spin": {"all_electron_a_in_HSE06_MHz": -118, "VASP's_error_percent": {"HSE06": 4, "r²SCAN": 11, "PBEsol": -4}}, "VASP's_error_in_b_in_HSE06_percent": 0}}}, "about_the_shells": "No symmetry was imposed on the runs. The approximate point group has those of the crystal's operations that keep the nearby atoms within 0.07 Å (0.2 Å in a flexible network, if its bonds match), and the main spins and their couplings within 15%, in HSE06 or on a mesh if one was run. Spins and tensors are averaged over it, since the supercell and its k-point often have less symmetry than the defect. Where they split like nuclei by more than that, the group found is too low. A shell is the nuclei of one element that lie about as far from the defect's middle and whose principal values match within about 5% of the largest, by symmetry or by chance. Its values are their mean, and its place, neighbours and axis are those of one of them. Only the defect's own atoms, those with the most spin and the most strongly coupled are given, and none that lies nearly as close to the defect's image in the next cell. The values are for one frozen structure, whose spin can be gathered on fewer atoms than ESR finds. A real centre that hops or tunnels between like distortions shows their average, and one on another of the host's sites may differ.", "approximate_point_group": "C1", "shells": [{"nucleus": "⁶⁹Ga", "count": 1, "role": "the defect's own", "place_Å": "-0.77 -1.33 0.21", "from_the_nearest_atom_with_the_most_spin_Å": 3.74, "neighbours": "4 N at 1.93 to 1.96 Å", "spin_on_each_atom": {"HSE06": 0.0, "DD-PBE0": 0.0, "r²SCAN": -0.001, "PBEsol": 0.0, "PBEsol on the mesh": 0.0}, "isotropic_a_MHz": {"HSE06": -3.03, "DD-PBE0": -2.8, "r²SCAN": -4.59, "PBEsol": -6.04, "PBEsol on the mesh": -5.47}, "axial_b_MHz": {"HSE06": 0.36, "DD-PBE0": 0.36, "r²SCAN": 0.36, "PBEsol": 0.26, "PBEsol on the mesh": 0.29}, "principal_values_in_HSE06_MHz": [-3.44, -3.34, -2.32], "axis_of_b_in_HSE06": "0.37 0.70 0.61", "quadrupole_coupling_eQVzz/h_MHz": {"HSE06": 8.26, "DD-PBE0": 8.26, "r²SCAN": 8.11, "PBEsol": 7.8, "PBEsol on the mesh": 7.58}, "η_in_HSE06": 0.93}, {"nucleus": "⁹Be", "count": 1, "role": "the defect's own", "place_Å": "0.77 1.33 -0.21", "from_the_nearest_atom_with_the_most_spin_Å": 2.58, "neighbours": "3 N at 1.71 to 1.72 Å", "spin_on_each_atom": {"HSE06": 0.007, "DD-PBE0": 0.007, "r²SCAN": 0.004, "PBEsol": 0.007, "PBEsol on the mesh": 0.007}, "spin_in_its_sphere_in_HSE06": {"s": -0.001, "p": -0.002}, "isotropic_a_MHz": {"HSE06": 1.3, "DD-PBE0": 1.25, "r²SCAN": 1.59, "PBEsol": -0.94, "PBEsol on the mesh": -0.94}, "axial_b_MHz": {"HSE06": -0.59, "DD-PBE0": -0.58, "r²SCAN": -0.51, "PBEsol": -0.4, "PBEsol on the mesh": -0.41}, "principal_values_in_HSE06_MHz": [1.89, 1.88, 0.13], "axis_of_b_in_HSE06": "0.00 -0.01 1.00", "quadrupole_coupling_eQVzz/h_MHz": {"HSE06": 2.04, "DD-PBE0": 2.03, "r²SCAN": 1.96, "PBEsol": 1.9, "PBEsol on the mesh": 1.9}, "η_in_HSE06": 0.01}, {"nucleus": "¹⁴N", "count": 1, "role": "the one with the most spin in HSE06", "place_Å": "0.76 1.32 2.37", "neighbours": "3 Al at 1.88 Å", "spin_on_each_atom": {"HSE06": 0.768, "DD-PBE0": 0.765, "r²SCAN": 0.728, "PBEsol": 0.603, "PBEsol on the mesh": 0.615}, "spin_in_its_sphere_in_HSE06": {"s": 0.018, "p": 0.491}, "isotropic_a_MHz": {"HSE06": 22.7, "DD-PBE0": 22.2, "r²SCAN": 43.3, "PBEsol": 15.5, "PBEsol on the mesh": 16.0}, "core's_part_of_a_in_HSE06_MHz": -35.1, "axial_b_MHz": {"HSE06": 35.5, "DD-PBE0": 35.4, "r²SCAN": 34.3, "PBEsol": 27.7, "PBEsol on the mesh": 28.3}, "principal_values_in_HSE06_MHz": [93.6, -12.8, -12.8], "axis_of_b_in_HSE06": "0.01 0.00 1.00", "quadrupole_coupling_eQVzz/h_MHz": {"HSE06": 5.69, "DD-PBE0": 5.68, "r²SCAN": 5.38, "PBEsol": 4.46, "PBEsol on the mesh": 4.55}, "η_in_HSE06": 0.0}, {"nucleus": "²⁷Al", "count": 1, "place_Å": "0.76 3.17 2.71", "from_the_nearest_atom_with_the_most_spin_Å": 1.88, "neighbours": "4 N at 1.87 to 1.90 Å", "spin_on_each_atom": {"HSE06": -0.002, "DD-PBE0": -0.002, "r²SCAN": -0.003, "PBEsol": 0.0, "PBEsol on the mesh": 0.0}, "spin_in_its_sphere_in_HSE06": {"s": -0.003, "p": -0.005, "d": 0.004}, "isotropic_a_MHz": {"HSE06": -27.5, "DD-PBE0": -27.4, "r²SCAN": -27.4, "PBEsol": -21.4, "PBEsol on the mesh": -21.5}, "axial_b_MHz": {"HSE06": 1.04, "DD-PBE0": 1.04, "r²SCAN": 0.77, "PBEsol": 0.76, "PBEsol on the mesh": 0.81}, "principal_values_in_HSE06_MHz": [-29.0, -28.2, -25.5], "axis_of_b_in_HSE06": "0.00 1.00 0.01", "quadrupole_coupling_eQVzz/h_MHz": {"HSE06": 4.97, "DD-PBE0": 4.97, "r²SCAN": 4.76, "PBEsol": 4.73, "PBEsol on the mesh": 4.73}, "η_in_HSE06": 0.32}, {"nucleus": "²⁷Al", "count": 1, "place_Å": "2.36 0.39 2.71", "from_the_nearest_atom_with_the_most_spin_Å": 1.88, "neighbours": "4 N at 1.87 to 1.90 Å", "spin_on_each_atom": {"HSE06": -0.002, "DD-PBE0": -0.002, "r²SCAN": -0.003, "PBEsol": 0.001, "PBEsol on the mesh": 0.0}, "spin_in_its_sphere_in_HSE06": {"s": -0.003, "p": -0.005, "d": 0.004}, "isotropic_a_MHz": {"HSE06": -27.4, "DD-PBE0": -27.2, "r²SCAN": -27.2, "PBEsol": -21.0, "PBEsol on the mesh": -21.6}, "axial_b_MHz": {"HSE06": 1.06, "DD-PBE0": 1.06, "r²SCAN": 0.78, "PBEsol": 0.78, "PBEsol on the mesh": 0.82}, "principal_values_in_HSE06_MHz": [-28.8, -28.1, -25.3], "axis_of_b_in_HSE06": "0.87 -0.49 0.00", "quadrupole_coupling_eQVzz/h_MHz": {"HSE06": 4.98, "DD-PBE0": 4.99, "r²SCAN": 4.77, "PBEsol": 4.75, "PBEsol on the mesh": 4.73}, "η_in_HSE06": 0.24}, {"nucleus": "²⁷Al", "count": 1, "place_Å": "-0.85 0.40 2.73", "from_the_nearest_atom_with_the_most_spin_Å": 1.88, "neighbours": "4 N at 1.86 to 1.90 Å", "spin_on_each_atom": {"HSE06": -0.001, "DD-PBE0": -0.001, "r²SCAN": -0.003, "PBEsol": 0.001, "PBEsol on the mesh": 0.001}, "spin_in_its_sphere_in_HSE06": {"s": -0.003, "p": -0.005, "d": 0.004}, "isotropic_a_MHz": {"HSE06": -27.2, "DD-PBE0": -27.0, "r²SCAN": -27.1, "PBEsol": -21.0, "PBEsol on the mesh": -21.5}, "axial_b_MHz": {"HSE06": 1.03, "DD-PBE0": 1.03, "r²SCAN": 0.75, "PBEsol": 0.76, "PBEsol on the mesh": 0.79}, "principal_values_in_HSE06_MHz": [-28.6, -27.9, -25.1], "axis_of_b_in_HSE06": "0.88 0.48 -0.01", "quadrupole_coupling_eQVzz/h_MHz": {"HSE06": 4.83, "DD-PBE0": 4.84, "r²SCAN": 4.62, "PBEsol": 4.6, "PBEsol on the mesh": 4.6}, "η_in_HSE06": 0.31}, {"nucleus": "¹⁴N", "count": 1, "place_Å": "0.76 3.12 4.61", "from_the_nearest_atom_with_the_most_spin_Å": 2.88, "neighbours": "4 Al at 1.89 to 1.90 Å", "spin_on_each_atom": {"HSE06": 0.043, "DD-PBE0": 0.043, "r²SCAN": 0.049, "PBEsol": 0.057, "PBEsol on the mesh": 0.056}, "spin_in_its_sphere_in_HSE06": {"s": 0.002, "p": 0.032}, "isotropic_a_MHz": {"HSE06": 3.69, "DD-PBE0": 3.63, "r²SCAN": 4.65, "PBEsol": 2.58, "PBEsol on the mesh": 2.41}, "core's_part_of_a_in_HSE06_MHz": -2.35, "axial_b_MHz": {"HSE06": 2.52, "DD-PBE0": 2.53, "r²SCAN": 2.83, "PBEsol": 3.04, "PBEsol on the mesh": 2.97}, "principal_values_in_HSE06_MHz": [8.73, 1.19, 1.14], "axis_of_b_in_HSE06": "0.00 0.59 0.80", "quadrupole_coupling_eQVzz/h_MHz": {"HSE06": 0.2, "DD-PBE0": 0.2, "r²SCAN": 0.23, "PBEsol": 0.3, "PBEsol on the mesh": 0.25}, "η_in_HSE06": 0.59}, {"nucleus": "¹⁴N", "count": 1, "place_Å": "2.32 0.42 4.61", "from_the_nearest_atom_with_the_most_spin_Å": 2.88, "neighbours": "4 Al at 1.89 to 1.90 Å", "spin_on_each_atom": {"HSE06": 0.042, "DD-PBE0": 0.043, "r²SCAN": 0.048, "PBEsol": 0.054, "PBEsol on the mesh": 0.055}, "spin_in_its_sphere_in_HSE06": {"s": 0.002, "p": 0.031}, "isotropic_a_MHz": {"HSE06": 3.74, "DD-PBE0": 3.68, "r²SCAN": 4.66, "PBEsol": 2.61, "PBEsol on the mesh": 2.44}, "core's_part_of_a_in_HSE06_MHz": -2.29, "axial_b_MHz": {"HSE06": 2.47, "DD-PBE0": 2.48, "r²SCAN": 2.74, "PBEsol": 2.9, "PBEsol on the mesh": 2.96}, "principal_values_in_HSE06_MHz": [8.67, 1.3, 1.25], "axis_of_b_in_HSE06": "0.51 -0.30 0.80", "quadrupole_coupling_eQVzz/h_MHz": {"HSE06": 0.19, "DD-PBE0": 0.19, "r²SCAN": 0.21, "PBEsol": 0.27, "PBEsol on the mesh": 0.26}, "η_in_HSE06": 0.41}], "agreement_between_methods": {"about": "Each is against HSE06. The overlap is 1 − Σ|s − s′|/Σ(|s| + |s′|) over all atoms, and is 1 where their spins are the same. The counts and the mean are over the shells above that have a principal value of 5 MHz or more in HSE06, and the mean is of the changes' sizes, in the principal value whose axis lies nearest to that of HSE06's largest. DD-PBE0 has nearly HSE06's share of exact exchange in this host, so their agreement is little test.", "DD-PBE0": {"overlap_of_the_atoms'_spins": 1.0, "shells_with_the_same_sign_of_a": "6 of 6", "same_strongest_shell": true, "mean_change_in_the_largest_principal_value_percent": 1}, "r²SCAN": {"overlap_of_the_atoms'_spins": 0.95, "shells_with_the_same_sign_of_a": "6 of 6", "same_strongest_shell": true, "mean_change_in_the_largest_principal_value_percent": 10}, "PBEsol": {"overlap_of_the_atoms'_spins": 0.84, "shells_with_the_same_sign_of_a": "6 of 6", "same_strongest_shell": true, "mean_change_in_the_largest_principal_value_percent": 17}}, "host_crystal": {"space_group": "P6_3mc", "primitive_cell_Å": ["3.1071 0.0000 0.0000", "-1.5536 2.6908 0.0000", "0.0000 0.0000 4.9789"], "supercell_matrix": [[-4, 0, 0], [1, -2, 2], [2, 5, 0]], "nearest_image_Å": 12.4}, "run_times": ["a rough start in PBEsol or PBEsol+U, an HSE06 relaxation, and the couplings in HSE06 and then in the three other methods, and in PBEsol on a mesh, in VASP (160 atoms): 7,308 s on 16 vCPUs (Intel Xeon)."]}